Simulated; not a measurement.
{"formula": "SrAg2SnF8", "space_group": "P2/m", "property": "spin–orbit splittings at the band edges", "method": {"name": "r²SCAN with spin–orbit coupling", "program": "dft", "known_error": "In our tests on 11 semiconductors with no atom heavier than tellurium, r²SCAN's split-off energies were typically 5% under the measured ones (in Carrier and Wei, arXiv:cond-mat/0403409), while its gaps are usually too narrow, and its spin splittings have had only one test against measurement (Sakano et al., arXiv:1205.3005)."}, "notes": ["The bands, and so the gap, were made self-consistent with spin–orbit coupling, with no atom moved.", "The crystal has an inversion, which with time reversal keeps every level twofold, so no band's spins are split.", "The remaining notes are on the crystal's structure and ground state.", "r²SCAN puts Cu's and Ag's filled d levels too high, so such a compound's gap is typically 1 to 2 eV too narrow, and can close."], "values": {"r²SCAN_gap_without_the_coupling_eV": 1.81, "r²SCAN_gap_with_the_coupling_eV": 1.76, "valence_top_at": "Γ", "conduction_bottom_at": "Γ", "valence_spin_splitting_meV": 0, "valence_spin_splitting_coefficient_α_eV_Å": 0, "conduction_spin_splitting_meV": 0, "conduction_spin_splitting_coefficient_α_eV_Å": 0}, "structure": {"cell": {"a": 4.256, "b": 7.567, "c": 5.656, "beta": 96.45}, "sites": [["Ag", "2i", 0, 0.2464, 0], ["Sr", "1g", 0.5, 0, 0.5], ["Sn", "1h", 0.5, 0.5, 0.5], ["F", "2m", -0.0111, 0, 0.2589], ["F", "2n", 0.0966, 0.5, 0.2908], ["F", "4o", 0.4068, 0.2976, 0.7081]], "relaxed_in": "r²SCAN", "starting_structure": "a calculated one from the Alexandria database"}, "ground_state": {"method": "r²SCAN", "program": "dft", "energy_above_hull_meV_per_atom": 55, "magnetic_order": "none"}, "notes_on_the_results": {"notes": ["Without the coupling, neither edge is a threefold level that lies clear of the other bands, so no split-off energy is given."]}, "run_times": {"this_property": ["r²SCAN+SOC single point with band energies (12 atoms, 48 k-points, with a search for the band edges over many further k-points): 9 s on 16 vCPUs (AMD EPYC)."]}}